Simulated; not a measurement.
{"formula": "Cu3SbTe4", "space_group": "I-42m", "property": "Mössbauer parameters", "of": {"nucleus": "121Sb"}, "method": {"name": "r²SCAN+rVV10", "program": "dft", "known_error": "In our tests its isomer shifts missed 16 measured ones by 0.5 mm/s on average, and its quadrupole couplings missed 83 measured ones of various elements, three of them Sb's, by 10% in the median."}, "notes": ["The parameters are for atoms at rest. Velocities are for the γ ray of 37.13 keV. The coupling is eQVzz, for the ground level's tabulated quadrupole moment Q of −543 mb (Stone, IAEA, INDC(NDS)-0833, 2021).", "The isomer shift is against InSb, from the density at the nucleus by a straight line that is fitted to the measured shifts of 16 sites. In our tests that line put InSb itself at +0.47 mm/s, and not at zero. How well it ranks similar crystals hasn't been tested.", "Spin–orbit coupling is left out, which can move the gradients at and beside Sb and Te. In our tests it moved some heavy elements' by next to nothing, and Bi's in Bi₂Se₃ by over half.", "The remaining notes are on the crystal's structure and ground state.", "r²SCAN+rVV10 puts Cu's and Ag's filled d levels too high, so such a compound's gap is typically 0.6 to 1.1 eV too narrow, and can close."], "caution": "The crystal's structure or ground state is in some doubt; see the notes after the results.", "values": {"sites": {"Sb": {"isomer_shift_mm_per_s": -2.55, "quadrupole_coupling_mm_per_s": 0.14, "Vzz_1e21_V_per_m2": -0.32, "asymmetry": 0, "Vzz_axis": "along c"}}}, "structure": {"cell": {"a": 6.049, "c": 11.995}, "sites": [["Cu", "2a", 0, 0, 0], ["Cu", "4d", 0, 0.5, 0.25], ["Sb", "2b", 0, 0, 0.5], ["Te", "8i", 0.2297, 0.2297, 0.136]], "relaxed_in": "r²SCAN+rVV10", "starting_structure": "a calculated one from the Alexandria database"}, "ground_state": {"method": "r²SCAN+rVV10", "program": "dft", "energy_above_hull_meV_per_atom": 28, "magnetic_order": "none"}, "notes_on_the_results": {"notes": ["By Löwdin's projections, Sb's valence shell holds 1.72 s and 2.88 p electrons, of which the p orbital along the axis of Vzz holds 0.96 electrons, and the two across it 0.96 each on average. These counts move charge from anions to cations, so they compare only between sites with like neighbours, and to about 0.03 electron. In our tests an imbalance of under 0.2 electron followed the gradient poorly. In a few test crystals an s electron was worth about −19 mm/s of shift, and a p electron +1.", "The remaining notes are on the crystal's structure and ground state.", "Learned potentials relaxed some other structures of this formula and put them higher, and DFT didn't calculate them, so one may still be lower."]}, "run_times": {"this_property": ["r²SCAN+rVV10 single point with electric field gradients, 2 runs (8 atoms): 16 s (864 k-points) and 21 s (2,025 k-points) on 16 vCPUs (AMD EPYC).", "r²SCAN+rVV10 single point (8 atoms, 432 k-points): 27 s on 4 vCPUs (AMD EPYC).", "Together these used 12 vCPU-minutes."]}}